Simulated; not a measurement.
{"formula": "PtSn", "space_group": "P6_3/mmc", "property": "shifts of the vibrations at Γ with pressure", "method": {"name": "harmonic modes at Γ, from force constants by perturbation theory in r²SCAN, in cells with 2% less and more volume, with the shape and atoms relaxed", "program": "The DFT code, with our own scripts for the modes and their slopes", "known_error": "In our only test on a metal, Sb, the slope was nearly twice the measured one, while in 14 insulators without moments, half of 62 measured slopes, all under 10 cm⁻¹ per GPa, were met within 0.4."}, "notes": ["A Grüneisen parameter is −d ln ν/d ln V, and a slope is that times the frequency over the bulk modulus, both at zero pressure and 0 K.", "In our tests, two codes' Grüneisen parameters differed by up to 0.15 for lines above 170 cm⁻¹, and mostly by up to 0.4 for those from 90 to 150, and none under 90 was compared. For a line near 90 cm⁻¹ that pressure softens fast, they were −5.9 and −4.4.", "The k-points can move a metal's low modes far: in our tests a denser mesh raised one by half in one metal, and made a large imaginary one real in another.", "The values leave out spin–orbit coupling."], "caution": "Some of these results are doubtful; see the notes after them.", "structure": {"cell": {"a": 4.138, "c": 5.475}, "sites": [["Pt", "2a", 0, 0, 0], ["Sn", "2c", "1/3", "2/3", 0.25]], "relaxed_in": "r²SCAN", "starting_structure": "a measured one from the Crystallography Open Database"}, "values": {"highest_mode_slope_cm-1_per_GPa": 2.8, "highest_mode_gruneisen_parameter": 2.15, "least_gruneisen_parameter_of_modes_from_50_cm-1": 2.1, "modes": [{"frequency_cm-1": 74, "symmetry": "E2u", "allowed_in": "neither Raman nor infrared", "gruneisen_parameter": 3.5, "slope_cm-1_per_GPa": 1.8, "kinetic_energy_and_motion": "Pt 100%"}, {"frequency_cm-1": 118, "symmetry": "A2u", "allowed_in": "infrared", "gruneisen_parameter": 2.9, "slope_cm-1_per_GPa": 2.4, "kinetic_energy_and_motion": "Sn 62%, Pt 38%"}, {"frequency_cm-1": 140, "symmetry": "E2g", "allowed_in": "Raman", "gruneisen_parameter": 2.4, "slope_cm-1_per_GPa": 2.3, "kinetic_energy_and_motion": "Sn 100%"}, {"frequency_cm-1": 146, "symmetry": "B1g", "allowed_in": "neither Raman nor infrared", "gruneisen_parameter": 2.1, "slope_cm-1_per_GPa": 2.2, "kinetic_energy_and_motion": "Sn 100%"}, {"frequency_cm-1": 161, "symmetry": "E1u", "allowed_in": "infrared", "gruneisen_parameter": 2.6, "slope_cm-1_per_GPa": 2.9, "kinetic_energy_and_motion": "Sn 62%, Pt 38%"}, {"frequency_cm-1": 188, "symmetry": "B2u", "allowed_in": "neither Raman nor infrared", "gruneisen_parameter": 2.15, "slope_cm-1_per_GPa": 2.8, "kinetic_energy_and_motion": "Pt 100%"}], "bulk_modulus_GPa": 144, "percent_change_of_axes_for_1_percent_of_volume": {"a": 0.38, "c": 0.25}}, "ground_state": {"method": "r²SCAN", "program": "dft", "energy_above_hull_meV_per_atom": 0, "magnetic_order": "none"}, "notes_on_the_results": {"notes": ["If it's really a metal, free electrons largely hide the infrared lines.", "A separate calculation of its harmonic spectrum, by frozen waves, found no imaginary mode at its own wavevectors."]}, "run_times": {"this_property": ["r²SCAN relaxation in a fixed cell, 5 runs (4 atoms, 3,072 k-points, 1 step): 7 to 10 s each on 16 vCPUs, summing to 41 s.", "r²SCAN DFPT Γ-point phonons with their ground state, 3 runs (4 atoms, 3,072 k-points): 1.7 to 4.4 min each on 16 vCPUs, summing to 9.9 min.", "Together these used 2.8 vCPU-hours."]}}